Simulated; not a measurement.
{"formula": "C2H8NNaO6P2", "space_group": "P-1", "property": "Seebeck coefficient against doping and temperature", "of": {"carriers": "electrons"}, "method": {"name": "Boltzmann equation at a constant relaxation time, on HSE06's bands with spin–orbit coupling, as our own script fitted them to its levels and r²SCAN's", "program": "The DFT code and BoltzTraP2 26.3.1", "known_error": "In our only tests with gaps over 1 eV in r²SCAN, on three oxides and TiCoSb, whose gaps reach 2.2 eV, it fell short of all 14 measured coefficients, typically by a third. Our checks add no k-points between the lines that a note describes, so a value can occasionally be off by several times what they show, above all where many bands cross near an edge, as in a supercell."}, "notes": ["Each mass is that of one parabolic band with as many electrons and the same conductivity or Seebeck coefficient.", "The values without an axis are for grains of all orientations side by side. In so low a symmetry the axes are the conductivity's principal ones, which are found anew at each doping and temperature.", "While one sign of carrier conducts, the coefficient depends on how the relaxation time changes with energy, and not on its length. The second set of values has scattering in proportion to the density of states, which in doped crystals missed measurements by more, nearly always falling short, and sometimes had the wrong sign.", "The highest power factor is sought among the dopings of 10¹⁷ to 10²¹ per cm³ that give the coefficient the carriers' own sign, and leave the Fermi level within 0.5 eV of the gap.", "Doping only moves the Fermi level in the static crystal's bands, which is crude at 10²¹ per cm³. Phonon drag and polarons are left out, and whether the crystal can be so doped or so heated isn't calculated.", "The remaining notes are on the crystal's structure and ground state.", "The gap in r²SCAN+rVV10 is typically 20 to 30% too narrow, by our tests."], "structure": {"cell": {"a": 5.502, "b": 7.965, "c": 8.99, "alpha": 98.56, "beta": 101.96, "gamma": 101.45}, "sites": [["Na", "2i", 0.0506, 0.3711, 0.3499], ["C", "2i", 0.2536, 0.1966, 0.7687], ["C", "2i", 0.3002, 0.2928, 0.9362], ["P", "2i", 0.3483, 0.9878, 0.7675], ["P", "2i", 0.4044, 0.3437, 0.6532], ["O", "2i", 0.1703, 0.8855, 0.8591], ["O", "2i", 0.2413, 0.4721, 0.6332], ["O", "2i", 0.2728, 0.8823, 0.6045], ["O", "2i", 0.3138, 0.5941, 0.2754], ["O", "2i", 0.3485, 0.2223, 0.4852], ["O", "2i", 0.3742, 0.9749, 0.1481], ["N", "2i", 0.028, 0.844, 0.3009], ["H", "2i", 0.0824, 0.8962, 0.4183], ["H", "2i", 0.0983, 0.7314, 0.289], ["H", "2i", 0.1316, 0.9254, 0.2441], ["H", "2i", 0.23, 0.4118, 0.9389], ["H", "2i", 0.2014, 0.2111, 1.0031], ["H", "2i", 0.2473, 0.9162, 0.9757], ["H", "2i", 0.4998, 0.188, 0.4549], ["H", "2i", 0.5033, 0.328, 0.9927]], "relaxed_in": "r²SCAN+rVV10", "starting_structure": "a measured one from the Crystallography Open Database"}, "values": {"net_doping_per_cm3": [1e+18, 1e+19, 1e+20, 1e+21], "seebeck_coefficient_microvolt_per_K": {"300 K": [-465, -270, -103, -21], "600 K": [-555, -358, -172, -42], "900 K": [-606, -408, -217, -61]}, "seebeck_coefficient_with_scattering_by_density_of_states_microvolt_per_K": {"300 K": [-422, -229, -73, -7], "600 K": [-508, -312, -131, -17], "900 K": [-558, -361, -172, -29]}, "seebeck_coefficient_by_axis_microvolt_per_K": {"best conducting": {"300 K": [-464, -270, -102, -25], "600 K": [-553, -356, -170, -48], "900 K": [-604, -406, -215, -68]}, "second": {"300 K": [-466, -271, -104, -22], "600 K": [-556, -359, -173, -45], "900 K": [-608, -411, -219, -64]}, "third": {"300 K": [-466, -271, -104, -15], "600 K": [-556, -358, -172, -29], "900 K": [-606, -408, -216, -46]}}, "conductivity_over_relaxation_time_1e18_per_ohm_m_s": {"300 K": [0.035, 0.35, 3.4, 29], "600 K": [0.034, 0.34, 3.4, 28], "900 K": [0.033, 0.33, 3.3, 27]}, "conductivity_over_relaxation_time_by_axis_1e18_per_ohm_m_s": {"best conducting": {"300 K": [0.04, 0.4, 3.9, 33], "600 K": [0.039, 0.39, 3.8, 32], "900 K": [0.037, 0.37, 3.7, 31]}, "second": {"300 K": [0.038, 0.38, 3.7, 32], "600 K": [0.037, 0.37, 3.6, 32], "900 K": [0.036, 0.36, 3.6, 31]}, "third": {"300 K": [0.027, 0.27, 2.7, 23], "600 K": [0.027, 0.27, 2.7, 21], "900 K": [0.026, 0.26, 2.6, 20]}}, "fermi_level_above_the_conduction_band_bottom_eV": {"300 K": [-0.07, -0.01, 0.09, 0.42], "600 K": [-0.2, -0.08, 0.07, 0.41], "900 K": [-0.36, -0.17, 0.03, 0.4]}, "conductivity_mass_in_electron_masses": {"300 K": [0.8, 0.8, 0.82, 0.96], "600 K": [0.82, 0.82, 0.84, 0.99], "900 K": [0.85, 0.85, 0.86, 1.0]}, "seebeck_mass_in_electron_masses": {"300 K": [0.8, 0.8, 0.8, 0.71], "600 K": [0.8, 0.8, 0.81, 0.7], "900 K": [0.8, 0.8, 0.8, 0.69]}, "highest_power_factor_over_relaxation_time_1e10_W_per_m_K2_s": {"300 K": 3.8, "600 K": 10, "900 K": 17}, "doping_at_that_power_factor_per_cm3": {"300 K": 6e+19, "600 K": 2e+20, "900 K": 3e+20}, "seebeck_coefficient_at_that_power_factor_microvolt_per_K": {"300 K": -134, "600 K": -134, "900 K": -147}, "gap_of_these_bands_eV": 7.23}, "ground_state": {"method": "r²SCAN+rVV10", "program": "dft", "energy_above_hull_meV_per_atom": 82, "magnetic_order": "none"}, "notes_on_the_results": {"notes": ["The bands are r²SCAN's, corrected by a fit to HSE06's own levels at 37 k-points. Near the edges the fit misses a point that is left out of it by about 3 meV, on average.", "The bands have a gap of 7.23 eV, against a gap of 6.19 eV in r²SCAN with spin–orbit coupling.", "Within 0.3 eV of their bottom, the conduction bands have minima at Γ (one valley).", "The sums count the calculated bands' states within 1.2 eV of the band edges, with BoltzTraP2's limit on the Fermi function's argument (fd._FD_XMAX) set to 60. For the second set, our script finds the mean squared velocity at each energy in bins of 0.005 meV, on up to eight randomly shifted k-meshes.", "BoltzTraP2 interpolated the bands from 1,106 k-points that symmetry leaves distinct, and misses further points near the edges by about 1 meV. The crystal's lattice planes lie up to 8.6 Å apart, so each k-point near a band edge was put on a line of 16 across the zone, at right angles to those planes. As a check, the sums were repeated with lines of half as many, and with a Fourier series that is smoother from one line to the next, each time with other random shifts. That changes the given tables of Seebeck coefficients and conductivities by 4% or less, with a coefficient's size taken as at least 86 μV/K and at most 500."]}, "run_times": {"this_property": ["r²SCAN single point, 2 runs (40 atoms): 6 s (24 k-points) and 15 s (112 k-points) on 16 vCPUs (AMD EPYC).", "r²SCAN single point with band energies, 2 runs (40 atoms, 24 k-points): 11 s (bands at 15 k-points) and 19 s (bands at 112 k-points) on 16 vCPUs (AMD EPYC).", "r²SCAN+SOC single point with band energies, 5 runs (40 atoms, 24 k-points): from 13 s (bands at 7 k-points) to 79 s (bands at 52 k-points) on 16 vCPUs, summing to 3.4 min.", "Gaussian-process model of a hybrid's correction to the bands, 3 runs: 2 to 3 s each on 4 vCPUs (AMD EPYC), summing to 7 s.", "HSE06+SOC single point with band energies, 3 runs (40 atoms, 12 k-points, light settings): from 1.8 min (bands at 9 k-points) to 2.2 min (bands at 12 k-points) on 32 vCPUs (Intel Xeon), summing to 6.2 min.", "r²SCAN+SOC single point with band energies, 10 runs (40 atoms, 24 k-points): from 83 s (bands at 94 k-points) to 6.9 min (bands at 95 k-points) on 16 vCPUs (Intel Xeon), summing to 30 min.", "BoltzTraP2, band interpolation and Boltzmann transport, 3 runs (40 atoms, 13 bands): from 13 s (554 irreducible k-points) to 22 s (1,106 irreducible k-points) on 4 vCPUs (AMD EPYC), summing to 56 s.", "BoltzTraP2, band interpolation and search for valleys (40 atoms, 13 bands, 171 irreducible k-points): 2 s on 4 vCPUs (AMD EPYC).", "Together these used 13 vCPU-hours."]}}